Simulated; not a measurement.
{"formula": "SrZn6Al4", "space_group": "P-6m2", "property": "orbital make-up of the electronic states", "method": {"name": "r²SCAN, with Löwdin's projections of the states", "program": "our DFT code", "known_error": "In our tests on 61 crystals, our DFT code and VASP agreed within 0.05 eV on a centre and 1 point on a share nine times in ten, but another choice of orbitals often changes a share by 10 to 60% of itself, and typically moves a centre by 0.1 eV, or by 0.3 for an early metal's d and 0.7 for a metal's p."}, "notes": ["Our DFT code projects the states on free atoms' orbitals, made orthogonal by Löwdin's method, and our own script averages over energy, so counts and shares are approximate.", "A shell's centre is the mean energy of the middle 80% of its filled states, over all its element's atoms, and its marks are the means around their 10% and 90% points. Its count includes its share of the bonds, so a formally empty shell has one too.", "In our tests against measurement (in arXiv:1505.05245 and arXiv:2007.11150), r²SCAN put the d states of Zn and Cd 1.6 to 3.2 eV too high.", "Energies are from the Fermi level, and states are counted down to −17 eV. A shell may have gaps between its marks, so its centre is a mean and needn't be a level. Weight in a distant band can pull a mark far out, and the centre too.", "Densities of states are of both spins, and are converged to about 5%, except beside narrow peaks and in dips. Those at the Fermi level are averaged over about 0.1 eV, so beside a steep edge they take in its tail.", "The rest of the states lies in shells that aren't named, such as most elements' outer s, or in no orbital, as between the atoms. Most metals' empty p shells aren't projected on, so their neighbours' counts and shares take in part of that weight.", "The empty d shell of Sr is projected on for the shares, and not for the counts.", "The d shell of Sr is wide enough to take in part of the neighbours' states, so its weight at the Fermi level can be too high."], "structure": {"cell": {"a": 7.302, "c": 4.276}, "sites": [["Sr", "1a", 0, 0, 0], ["Zn", "3j", 0.537, 0.463, 0], ["Zn", "3k", 0.2058, 0.7942, 0.5], ["Al", "1c", "1/3", "2/3", 0], ["Al", "3k", 0.7938, 0.2062, 0.5]], "relaxed_in": "r²SCAN", "starting_structure": "a calculated one from the Alexandria database"}, "values": {"filled_shells": {"Zn 3d": {"electrons_per_atom": 10.0, "centre_eV": -7.84, "lower_mark_eV": -8.2, "upper_mark_eV": -7.5}, "Al 3p": {"electrons_per_atom": 3.2, "centre_eV": -3.42, "lower_mark_eV": -7.8, "upper_mark_eV": -0.7}}, "states_at_the_fermi_level_per_eV_per_atom": 0.28, "mean_states_per_eV_per_atom_in_ranges_from_the_fermi_level": {"−1.5 to 0 eV": 0.3, "−0.3 to 0 eV": 0.31, "0 to 0.3 eV": 0.26, "0 to 1.5 eV": 0.33}, "shares_at_the_fermi_level_percent": {"Al 3p": 51, "Sr 4d": 8, "Zn 3d": 2, "the rest": 39}, "states_at_the_fermi_level_per_eV_per_atom_of_its_element": {"Sr 4d": 0.25, "Zn 3d": 0.012, "Al 3p": 0.38}}, "ground_state": {"method": "r²SCAN", "program": "our DFT code", "energy_above_hull_meV_per_atom": 121, "magnetic_order": "none"}, "notes_on_the_results": {"notes": ["Within 1.5 eV of the Fermi level the density of states, per eV and atom and averaged over about 0.1 eV, is highest (0.43) at +1.10 eV. Within 1.5 eV of the Fermi level it is lowest (0.23) at +0.30 eV."]}, "run_times": {"this_property": ["Our DFT code, r²SCAN single point with density of states, 2 runs (11 atoms, 288 k-points, 1,815-point k-mesh for the density of states): 12 to 19 s each on 16 vCPUs (AMD EPYC).", "Of these, the runs added for the analysis of the shells (methods run: r²SCAN) used 3.2 vCPU-minutes.", "Of these, the runs added for the analysis of the Fermi level (methods run: r²SCAN) used 5.1 vCPU-minutes.", "A calculation may also rest on runs that weren't added for it."]}}